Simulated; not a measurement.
{"formula": "YbS", "space_group": "Fm-3m", "property": "relaxed structure and ground state", "method": {"name": "BLYP", "program": "dft", "in_general": "The crystal is relaxed with density functional theory in a plane-wave PAW code, using BLYP, a GGA functional, with spin. DFT starts from a learned potential's guess (PET-MAD or PET-OMat) where that lies near the starting structure, and from the starting structure too where the guess goes far. A few collinear magnetic orders are tried wherever a moment survives, and the relaxation keeps the starting symmetry unless such an order lowers it. All this is at 0 K, for perfectly ordered crystals, without zero-point energy, spin–orbit coupling, a Hubbard U or long-range dispersion forces."}, "notes": ["Yb's 4f electrons are in the valence. Functionals often place such levels poorly, and we haven't tested BLYP on them."], "values": {"volume_Å3_per_atom": 23.31, "density_g_per_cm3": 7.31, "formation_energy_eV_per_atom": -2.137, "band_gap_eV": 0.0, "magnetic_order": "none"}, "structure": {"cell": {"a": 5.713}, "sites": [["Yb", "4a", 0, 0, 0], ["S", "4b", 0.5, 0.5, 0.5]], "relaxed_in": "BLYP", "starting_structure": "a measured one from the Crystallography Open Database", "before_relaxation": {"space_group": "Fm-3m", "cell": {"a": 5.677}, "sites": [["Yb", "4a", 0, 0, 0], ["S", "4b", 0.5, 0.5, 0.5]]}}, "measured": ["Measured at an unlisted temperature: a = 5.677 Å (Valence Instab. Relat. Narrow-Band Phenom., Proc. Int. Conf., page 61, 1977; COD 1538573). The relaxed volume is 1.9% larger."], "notes_on_the_results": {"notes": ["Relaxed YbS: space group Fm-3m, 2 atoms in the primitive cell, 23.31 Å³ per atom, 7.31 g/cm³", "Neighbours: Yb has 6 S at 2.86 Å [YbS₆ octahedron]. S has 6 Yb at 2.86 Å.", "Formation energy: −2.137 eV per atom, from fcc Yb (space group Fm-3m) and orthorhombic S₈ (space group Fddd).", "Magnetism: no moments. No lower state came from starting with parallel spins.", "Band gap (BLYP): none, so it is a metal. The density of states at the Fermi level, averaged over about 0.1 eV, is 0.43 per eV per atom."]}, "run_times": {"this_calculation": ["BLYP single point, 4 runs (2 atoms): from 1 s (6×6×6 k-mesh, spin-polarised) to 3 s (11×11×11 k-mesh, spin-polarised, light settings) on 4 vCPUs (Intel Xeon), summing to 7 s.", "BLYP relaxation, 2 runs (2 atoms): 6 s (12×12×12 k-mesh, 5 steps) and 8 s (17×17×17 k-mesh, 4 steps) on 4 vCPUs (Intel Xeon).", "BLYP single point with band energies (2 atoms, 1,024 k-points, bands at 145 k-points): 2 s on 4 vCPUs (Intel Xeon).", "Together these used 92 vCPU-seconds."]}}